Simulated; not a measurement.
{"formula": "RbNa2TmF6", "space_group": "R3", "property": "doping limits", "method": {"name": "r²SCAN supercells of the charged native defects, at one k-point, corrected for their size, and set against HSE06's band edges", "program": "VASP 6.6.1, with our DFT code for the band edges and the permittivity, and pydefect 0.10.1 for the correction", "known_error": "Where two crystals' limits differed by 0.75 eV or more, the one with the lower value had reached the higher measured carrier density in 26 of 26 p-type pairs, mostly against three oxides, and 36 of 47 n-type ones, and in wide gaps the limits can be too hopeful by 0.7 eV or more."}, "notes": ["The limits are from vacancies of Rb, Na, Tm and F; the vacancy of a whole TmF₆ ion; interstitial Rb, Na, Tm and F; the antisites F on Rb, F on Na, F on Tm, Rb on F, Na on F, Tm on F, Tm on Rb, Tm on Na, Rb on Tm and Na on Tm. Net charges are in brackets, with any spin. With its electrons paired, each is taken at its usual charges, or, if it has none, at growing charges of both signs, up to one that is too great for it, and beyond 4 only as far as its ions' full charges lead. Unpaired electrons are tried where one of those states has a level for them. A listed state needn't be the defect's stable one anywhere in the gap, and at a high charge may include carriers that the host traps beside it. No molecular ion was calculated as an interstitial. The supercell has 60 atoms, and its images lie 10.5 Å apart. There, at one mean-value k-point, away from Γ, VASP relaxed 98 defect structures with PBEsol, and then, with r²SCAN, each defect's best at each charge that it held. A relaxation stops, often at its first step in the second functional, once it is predicted to gain under 4 meV more in the first or 8 meV in the second, and that gain is counted. One that runs out of steps may have up to 50 meV left. The size correction (after Kumagai and Oba) uses a static permittivity of 4.9 to 5.9 by axis.", "A limit is the Fermi level at which the first of these native defects costs nothing, and says nothing of whether a dopant dissolves or is shallow. The growth may be as rich in F as the element is at 0 K, and isn't limited by the hot gas.", "The remaining notes are on the crystal's structure and ground state.", "Tm is calculated as trivalent, with its 4f electrons held in the core, so their moment and levels are left out. Its PAW file is pslibrary's, regenerated with an added f projector that was set by agreement with VASP.", "Tm's empty 4f level may really lie below the conduction band, and narrow the gap.", "The gap in r²SCAN is usually too narrow, unless a real 4f level lies inside it."], "caution": "Some of these results are doubtful; see the notes after them.", "structure": {"cell": {"a": 5.939, "c": 15.835}, "sites": [["Rb", "3a", 0, 0, 0], ["Na", "3a", 0, 0, 0.2176], ["Na", "3a", 0, 0, 0.7309], ["Tm", "3a", 0, 0, 0.5267], ["F", "9b", 0.0112, 0.3436, 0.1335], ["F", "9b", 0.1182, 0.7482, 0.2845]], "relaxed_in": "r²SCAN", "starting_structure": "a calculated one from the Alexandria database"}, "values": {"host_band_gap_eV": 8.53, "p_type_limit_above_valence_band_eV": 1.07, "n_type_limit_below_conduction_band_eV": null, "growth_for_these_limits": "the best for each doping", "are_only_lower_bounds": true}, "ground_state": {"method": "r²SCAN", "program": "our DFT code", "energy_above_hull_meV_per_atom": 58, "magnetic_order_without_4f_moments": "none"}, "notes_on_the_results": {"notes": ["Aligned by the mean electrostatic potential, HSE06's valence-band top lies 1.05 eV below r²SCAN's, and its conduction-band bottom 0.28 eV above r²SCAN's, whose gap is 7.19 eV with the supercell's settings. The 4f electrons of Tm are held in the core, so any band edge, level or trapping that they would bring is left out. The chemical potentials are bounded by the crystal's competing phases, calculated in our DFT code with r²SCAN at 0 K. Any lower form of its own formula is ignored. These energies put the crystal 58 meV per atom above its competing phases of other formulas, so it is taken as level with them, which narrows the chemical potentials' range or fixes them. No growth is in equilibrium with so unstable a crystal. Its own atoms' chemical potentials are on average 0.06 eV higher than those that are used, and one element's may be many times that, which could shift a limit either way.", "p-type limit: 1.07 eV, counted from the valence-band top into the gap. With the Fermi level there, interstitial Na (+) costs nothing. This is with chemical potentials, counted from the elements at 0 K, of −5.86 eV for Rb, −5.77 eV for Na, −18.07 eV for Tm and −0.13 eV for F, in equilibrium with solid NaF from the Materials Project, solid NaTmF₄ (structure by analogy), solid Rb₂NaTmF₆ (structure by analogy) and solid RbF₃ from our own calculations. The limit depends on how stable solid NaTmF₄, solid Rb₂NaTmF₆ and solid RbF₃ really are, for which only a predicted structure was used.", "In that growth, with the Fermi level at the valence-band top, the formation energies, in the order in which the donors would pin it, are −1.07 eV for interstitial Na (+), −0.36 eV for the F vacancy (+), −0.70 eV for Tm on Rb (2+), −0.66 eV for Tm on Na (2+), −0.37 eV for Na on F (2+), −0.04 eV for interstitial F (+), 0.33 eV for the TmF₆ vacancy (3+), 0.40 eV for Rb on F (2+), 0.32 eV for interstitial Rb (+), 7.48 eV for Tm on F (3+, spin 1/2), 5.29 eV for the TmF₆ vacancy (2+, spin 1/2), 5.75 eV for Na on F (+, spin 1/2), 12.63 eV for Tm on F (2+), 6.43 eV for Tm on Na (+, spin 1/2), 6.92 eV for Rb on F (+, spin 1/2) and 19.81 eV for Tm on F (+, spin 1/2). For a lower form of interstitial Rb (+), interstitial Tm (3+), interstitial Tm (2+) and Tm on F (4+) there is only a rough estimate from PBEsol, by which each would pin the Fermi level later. Interstitial Na (+) has 6 F at 2.18 to 2.36 Å.", "n-type limit: not settled, since the whole cell rearranged around the Tm vacancy (3−), which might pin first. The structures that did settle put it at 0.29 eV or more, counted from the conduction-band bottom into the gap. With the Fermi level at that value, interstitial F (−) costs nothing. This is with chemical potentials, counted from the elements at 0 K, of −0.08 eV for Rb, 0.00 eV for Na, −0.75 eV for Tm and −5.90 eV for F, in equilibrium with elemental Na, solid NaF from the Materials Project, solid NaTmF₄ (structure by analogy) and solid Rb₂NaTmF₆ (structure by analogy).", "In that growth, with the Fermi level at the conduction-band bottom, the formation energies, in the order in which the acceptors would pin it, are −0.29 eV for interstitial F (−), −0.05 eV for the Na vacancy (−), 0.05 eV for the Rb vacancy (−), 0.11 eV for F on Rb (2−), 0.43 eV for Rb on Tm (2−), 0.51 eV for Na on Tm (2−), 0.43 eV for the F vacancy (−), 5.83 eV for Rb on Tm (−, spin 1/2), 5.85 eV for Na on Tm (−, spin 1/2) and 5.92 eV for F on Rb (−, spin 1/2). For F on Na (2−), F on Na (4−), F on Tm (2−), F on Tm (4−), Rb on F (2−), Rb on F (4−), Na on F (2−), Na on F (4−), Tm on F (2−) and Tm on F (4−) there is only a rough estimate from PBEsol, by which each would pin the Fermi level later. Interstitial F (−) has 1 Tm at 2.17 Å, 2 Na at 2.20 to 2.23 Å, 2 F at 2.57 to 2.62 Å and 1 Rb at 2.93 Å, and one F atom has moved 0.9 Å away from it.", "HSE06 often falls short in a gap this wide. DD-RSH-CAM, a hybrid whose exact exchange follows the crystal's screening in r²SCAN, puts the band edges 13.2 eV apart, by our DFT code and without spin–orbit coupling. With its edges in place of HSE06's, the same defects would give a p-type limit of 4.50 eV. That can't be trusted across so large a difference, but the limits from HSE06 are probably too hopeful.", "Interstitial F (2+), F on Rb (2+), F on Rb (+), F on Na (2+), F on Na (+), F on Tm (2+), Rb on F (4+), Rb on F (3+), Na on F (4+) and Na on F (3+) are left out, since each doesn't hold that charge here, and takes electrons from the valence band or from distant atoms. F on Rb (4−) is left out, since it doesn't hold that charge here, and gives electrons to the conduction band or to distant atoms. Whether a defect holds a charge was tested only in PBEsol or r²SCAN, so a state that is left out might be held with the Fermi level between r²SCAN's band edge and HSE06's. One of the runs for F on Tm (2+) gave no usable energy, so a cheaper form may have been missed.", "A self-trapped hole in the perfect crystal, which isn't counted here, costs nothing with the Fermi level 1.99 eV above the valence-band top, so by this method it pins the Fermi level there first."]}, "run_times": {"this_property": ["Our DFT code, r²SCAN single point (10 atoms, 4×4×4 k-mesh): 9 s on 4 vCPUs (Intel Xeon).", "Our DFT code, HSE06 single point with band energies (10 atoms, 50 k-points, bands at 1 k-point): 34 s on 16 vCPUs (Intel Xeon).", "Our DFT code, r²SCAN single point with band energies (10 atoms, 5×5×5 k-mesh, bands at 4 k-points): 14 s on 4 vCPUs (Intel Xeon).", "Our DFT code, r²SCAN DFPT Γ-point phonons, permittivity and Born charges with their ground state (10 atoms, 4×4×4 k-mesh): 2.7 min on 16 vCPUs (Intel Xeon).", "pydefect, finite-size charge corrections, 124 runs: 2 to 3 s each on 4 vCPUs, summing to 4.3 min.", "Our DFT code, r²SCAN DFPT permittivity and Born charges with their ground state (10 atoms, 4×4×4 k-mesh): 43 s on 16 vCPUs (Intel Xeon).", "Our DFT code, RPA@r²SCAN dielectric matrix at one q-point with its ground state (10 atoms, 4 k-points, 673 empty bands, 150 eV screening cutoff): 9 s on 16 vCPUs (Intel Xeon).", "Our DFT code, DD-RSH-CAM single point (10 atoms, 50 k-points): 42 s on 16 vCPUs (Intel Xeon).", "Our DFT code, DD-RSH-CAM's screened stand-in single point with band energies (10 atoms, 50 k-points, bands at 1 k-point): 41 s on 16 vCPUs (Intel Xeon).", "Its runs, timed or not, include those on the perfect crystal, and any on an element, but not those behind its hull of competing phases."]}}